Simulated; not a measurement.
{"formula": "LaTi2Al20", "space_group": "Fd-3m", "property": "the elastic constants, and the bulk, shear and Young's moduli, in a hybrid", "method": {"name": "small strains in a hybrid, starting from the crystal as relaxed in r²SCANh", "program": "dft", "run_in": "r²SCANh", "as_run": ["The DFT code strained the relaxed crystal in r²SCANh. Its stresses are corrected for a coarse k-mesh by runs of r²SCAN. r²SCAN has next to no gap there, so a second coarse mesh checks that correction. With unscreened exchange a metal's shear constants may be further off."], "in_general": "The crystal is strained slightly along each independent direction, in the hybrid that relaxed it and its own magnetic order. Each cell's atoms are relaxed on a coarse k-mesh, and r²SCAN's change of stress on a fine one corrects for that, except in a magnetic or correlated insulator, or where a strain nearly closes r²SCAN's gap. The moduli are Hill's means at 0 K. The DFT code relaxes the crystal and each strained cell's atoms, and gives the stresses. Our own scripts combine them and fit the constants.", "caveats": ["Those differ slightly, which adds to the error of any difference between the runs, and can by itself fail a check."]}, "caution": "Some of these results are doubtful; see the notes after them.", "structure": {"origin_choice": 2, "cell": {"a": 14.636}, "sites": [["La", "8a", 0.125, 0.125, 0.125], ["Ti", "16d", 0.5, 0.5, 0.5], ["Al", "16c", 0, 0, 0], ["Al", "48f", 0.4883, 0.125, 0.125], ["Al", "96g", 0.0589, 0.0589, 0.3259]], "relaxed_in": "r²SCANh", "starting_structure": "a measured one from the Crystallography Open Database"}, "values": {"bulk_modulus_in_GPa": 94, "shear_modulus_in_GPa": 74, "Young's_modulus_in_GPa": 175}, "notes_on_the_results": {"notes": ["The DFT code strained the relaxed crystal in r²SCANh. Its stresses are corrected for a coarse k-mesh by runs of r²SCAN. r²SCAN has next to no gap there, so a second coarse mesh checks that correction. With unscreened exchange a metal's shear constants may be further off.", "Elastic constants in GPa (atoms relaxed under strains of about 2%): C₁₁ = 184, C₁₂ = 49.3, C₄₄ = 78.2.", "A polycrystal, by Hill's mean: bulk modulus 94.2 GPa, shear modulus 73.7 GPa, Young's modulus 175 GPa, Poisson's ratio 0.19.", "With 16 k-points on the coarse mesh in place of 8, the bulk and shear moduli are 94.1 and 68.4 GPa, and single strains' stiffnesses move by up to 15%.", "Held at r²SCANh's lattice and not its own, and with its atoms relaxed, r²SCAN gives a bulk modulus of 93.9 GPa and a shear modulus of 68.9 GPa."], "on_the_method": {"caveats": ["With 16 k-points on the coarse mesh in place of 8, the bulk and shear moduli are 94.1 and 68.4 GPa, and single strains' stiffnesses move by up to 15%."]}}, "run_times": {"this_calculation": ["r²SCAN relaxation in a fixed cell for the elastic constants, 3 runs (46 atoms, 6×6×6 k-mesh): from 23 s (3 steps) to 94 s (5 steps) on 16 vCPUs (AMD EPYC), summing to 3.3 min.", "r²SCANh relaxation in a fixed cell for the elastic constants, 2 runs (46 atoms, 2×2×2 k-mesh, 5 steps): 11 to 12 min each on 16 vCPUs (AMD EPYC).", "r²SCAN single point for the elastic constants, 4 runs (46 atoms): from 19 s (2×2×2 k-mesh) to 25 s (16 k-points) on 4 vCPUs (Intel Xeon), summing to 89 s.", "r²SCAN single point for the elastic constants, 2 runs (46 atoms, 6×6×6 k-mesh): 22 to 28 s each on 16 vCPUs (AMD EPYC).", "r²SCANh single point for the elastic constants, 2 runs (46 atoms, 16 k-points): 4.2 min each on 32 vCPUs.", "Together these used 12 vCPU-hours."]}}